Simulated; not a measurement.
{"formula": "Sc2TiTe4", "space_group": "C2/m", "property": "electric field gradients and quadrupole couplings", "method": {"name": "r²SCAN+rVV10", "program": "dft", "known_error": "In our tests on 74 crystals, none a known magnet or with a U, 83 quadrupole couplings lay typically 10% from the measured ones, but small ones can be far off, and in four salts with nearly degenerate d orbitals Fe's Mössbauer splittings were mostly 1.6 to 3 times too large."}, "notes": ["The gradients are for atoms at rest. Vzz is the tensor's principal value of largest size. A coupling is the size of eQVzz/h, for the isotope's tabulated quadrupole moment Q (Stone, IAEA, INDC(NDS)-0833, 2021). A site's number counts its element's sites in the structure's order.", "Spin–orbit coupling is left out, which can move the gradients at and beside Te. In our tests it moved some heavy elements' by next to nothing, and Bi's in Bi₂Se₃ by over half.", "The gradients are those of the magnetic state, whose order, uneven filling of the orbitals or slight distortion can give a site a gradient or an asymmetry that the structure's symmetry forbids. Where it makes a site's atoms differ, the largest is given. An NQR line leaves out the hyperfine field of that order, which would split it.", "The remaining notes are on the crystal's structure and ground state.", "r²SCAN+rVV10 can choose the wrong magnetic order, or give one to a crystal that really has none."], "caution": "The crystal's structure or ground state is in some doubt; see the notes after the results.", "values": {"sites": {"Sc": {"Vzz_1e21_V_per_m2": -1.4, "asymmetry": 0.07, "Vzz_axis": "at 52° to its shortest bond (to Te)", "isotope": "45Sc", "quadrupole_coupling_size_MHz": 7.46, "highest_NQR_line_MHz": 1.6}, "Ti": {"Vzz_1e21_V_per_m2": -4.29, "asymmetry": 0.15, "isotope": "49Ti", "quadrupole_coupling_size_MHz": 25.6, "highest_NQR_line_MHz": 5.48}, "Te1": {"Vzz_1e21_V_per_m2": 5.53, "asymmetry": 0.46}, "Te2": {"Vzz_1e21_V_per_m2": -5.48, "asymmetry": 0.45}}}, "structure": {"cell": {"a": 14.997, "b": 4.091, "c": 7.177, "beta": 118.82}, "sites": [["Sc", "4i", 0.2525, 0, 0.2341], ["Ti", "2a", 0, 0, 0], ["Te", "4i", 0.1157, 0, 0.7817], ["Te", "4i", 0.3745, 0, 0.7077]], "relaxed_in": "r²SCAN+rVV10", "starting_structure": "a calculated one from the Alexandria database"}, "ground_state": {"method": "r²SCAN+rVV10", "program": "dft", "energy_above_hull_meV_per_atom": 0, "magnetic_order": "antiferromagnetic"}, "notes_on_the_results": {"notes": ["The remaining notes are on the crystal's structure and ground state.", "Calculated moments can open a gap as narrow as this crystal's in one that is really a metal, as r²SCAN's do in TaSe₂, though a real gap may also be wider."]}, "run_times": {"this_property": ["r²SCAN+rVV10 single point with electric field gradients (14 atoms, 120 k-points, spin-polarised): 57 s on 16 vCPUs (AMD EPYC)."]}}